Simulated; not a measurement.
{"material": "P6₃/mcm Sc₅Si₃(10-10) on Pm-3m VIr₃(100)", "family": "joints between two conductors", "design": {"substrate": "VIr3", "film": "Sc5Si3", "fit": 1}, "method": "One abrupt interface between two stoichiometric slabs in vacuum, at 0 K, with the film strained to the substrate. Indices are on the axes of each space group's standard setting. Each crystal was relaxed beforehand in r²SCAN+rVV10 in VASP. The learned potential PET-MAD ranked its faces and endings, and with D3 chose the arrangement, and but for magnetic metals and some other magnets set the film's thinning and inner displacements and each slab's far face, which DFT holds as they are. r²SCAN+rVV10 in our DFT code (PAW, 480 eV, dipole correction) relaxed up to 6 Å on each side of the interface, and the same atoms of each slab alone, for up to three pairs of endings. The values are those of the pair with the highest work of separation less the cost of its two cuts, which is the potential's less what the bare slabs gain in DFT.", "check_against_measurements": {"summary": "The works were compared with published values for 30 pairs. The 6 pairs of solid elements, whose values rest on estimated surface energies, were 0.27 J/m² off (root mean square), but the 24 of a metal on a carbide, nitride or boride, mostly measured as liquid drops and then raised by 28% (the median by which the solid metals' calculated surface energies exceed their liquids' measured surface tensions), were 1.3 J/m² too high on average, and their differences hardly beat predicting none (1.15 against 1.26 J/m²). The work functions of 41 faces, nearly all of elements, were 0.31 eV off, and 0.11 eV too low on average. Works between other compounds, and the distance, are unchecked. About a fifth of the library was added after this comparison: most of its magnets, ordered alloys and semimetals, every crystal of over 24 atoms, and those with Pr, Nd or a noble gas.", "properties": {"work of separation": {"bar": "missed, with an error in a change of 1.18 J/m², against a bar of 0.45 and 1.44 for predicting no change", "least_change_taken_as_resolved": "1.45 J/m²"}, "contact potential": {"bar": "missed, with an error in a change of 0.41 eV, against a bar of 0.30 and 0.82 for predicting no change", "least_change_taken_as_resolved": "0.45 eV"}}}, "warnings": ["Nothing tests how far the two crystals would react in time, or whether this interface could be grown. Other faces, endings or oxygen contents can give very different values."], "substrate": {"formula": "VIr3", "space_group": "Pm-3m", "lattice_lengths_A": [3.8, 3.8, 3.8], "face": "(100)", "cells_in_the_ending": 1, "outer_planes_before_relaxing": "Ir₂, VIr at 1.9 Å", "on_the_relaxed_bare_face": "each element's outermost atom lies at a depth of 0.0 Å for Ir and 1.7 Å for V", "bare_work_function_eV": 5.19}, "film": {"formula": "Sc5Si3", "space_group": "P6_3/mcm", "lattice_lengths_A": [7.882, 7.882, 5.826], "face": "(10-10)", "cells_in_the_ending": 1, "outer_planes_before_relaxing": "Si₂, Sc₂ at 0.4 Å, Sc₂ at 1.0 Å, Sc₂Si₂ at 2.7 Å", "on_the_relaxed_bare_face": "each element's outermost atom lies at a depth of 0.0 Å for Si and 0.5 Å for Sc", "note": "The lattice lengths are the unstrained crystal's, and the bare levels the strained film's.", "bare_work_function_eV": 4.66}, "fit": "2 cells of Sc₅Si₃(10-10) on 6 of VIr₃(100), with [1-210] along [010], in 86.6 Å² and 160 atoms; the film is strained by −2.2% and −3.6% in the plane and +1.5% along its normal", "values": {"work_of_separation_J_per_m2": 5.1, "shortest_distance_across_A": 2.31, "contact_potential_eV": -0.53}, "standard_errors": {}, "definitions": {"work_of_separation_J_per_m2": "The energy to part the interface into two relaxed slabs, with the film still strained.", "shortest_distance_across_A": "The shortest distance between an atom of the substrate and one of the film.", "contact_potential_eV": "The film's work function less the substrate's, on the bare faces that join."}, "search": ["the learned potential PET-MAD, with D3's dispersion, relaxed 48 placings of 6 pairs of endings, and has a work of separation of 5.22 J/m² for this one", "VIr₃ ends, before relaxing and in one cell of its face, in Ir₂, VIr at 1.9 Å", "Sc₅Si₃ ends, before relaxing and in one cell of its face, in Si₂, Sc₂ at 0.4 Å, Sc₂ at 1.0 Å, Sc₂Si₂ at 2.7 Å"], "other_endings": ["in the same DFT with VIr₃ ending in VIr, Ir₂ at 1.9 Å, which ranks 0.20 J/m² behind: contact potential −0.59 eV and work of separation 4.89 J/m², with a bare work function of 5.25 eV for VIr₃ and Si–Ir nearest across (its joined cell's furthest atom, of Si, moved 0.75 Å)", "in the same DFT with Sc₅Si₃ ending in Sc₂, Sc₂ at 0.6 Å, Si₂ at 1.0 Å, Si₂ at 2.5 Å, which ranks 0.39 J/m² behind: contact potential −2.12 eV and work of separation 4.69 J/m², with a bare work function of 3.07 eV for Sc₅Si₃ and Sc–Ir nearest across (its joined cell's furthest atom, of Si, moved 1.30 Å; less sure, for a rearranged joined cell)"], "bonding": "shortest distance across 2.31 Å (Si–Ir, the film's atom first); contacts within 1.17 times their covalent radii and 0.7 Å of both atoms' shortest: Si–Ir 18.5 per nm² at 2.31–2.83 Å, Sc–Ir 24.2 per nm² at 2.60–3.28 Å", "structure": {"cell_A": [[7.599, 0.0, 0.0], [0.0, 11.399, 0.0], [0.0, 0.0, 40.32]], "symbols": "V Ir Ir Ir V Ir Ir Ir V Ir Ir Ir V Ir Ir Ir V Ir Ir Ir V Ir Ir Ir V Ir Ir Ir V Ir Ir Ir V Ir Ir Ir V Ir Ir Ir V Ir Ir Ir V Ir Ir Ir V Ir Ir Ir V Ir Ir Ir V Ir Ir Ir V Ir Ir Ir V Ir Ir Ir V Ir Ir Ir V Ir Ir Ir V Ir Ir Ir V Ir Ir Ir V Ir Ir Ir V Ir Ir Ir V Ir Ir Ir Si Si Sc Sc Sc Sc Sc Sc Si Si Sc Sc Sc Sc Si Si Si Si Sc Sc Sc Sc Sc Sc Si Si Sc Sc Sc Sc Si Si Si Si Sc Sc Sc Sc Sc Sc Si Si Sc Sc Sc Sc Si Si Si Si Sc Sc Sc Sc Sc Sc Si Si Sc Sc Sc Sc Si Si", "substrate_atoms": 96, "positions_from_the_learned_potential_A": [[0.01, 11.4, 6.66], [1.9, 1.9, 6.56], [0.0, 1.9, 8.43], [1.9, 11.4, 8.43], [0.0, 11.4, 10.43], [1.9, 1.9, 10.35], [0.0, 1.9, 12.26], [1.9, 0.0, 12.26], [0.0, 0.0, 14.16], [1.9, 1.9, 14.16], [7.59, 1.9, 16.01], [1.9, 11.39, 16.05], [7.59, 0.04, 17.98], [1.84, 1.9, 17.92], [0.01, 1.9, 19.82], [1.93, 0.06, 19.83], [0.01, 3.8, 6.66], [1.9, 5.7, 6.56], [0.0, 5.7, 8.43], [1.9, 3.8, 8.43], [0.0, 3.8, 10.43], [1.9, 5.7, 10.35], [0.0, 5.7, 12.26], [1.9, 3.8, 12.26], [0.0, 3.8, 14.16], [1.9, 5.7, 14.16], [0.0, 5.7, 16.07], [1.9, 3.81, 16.05], [7.59, 3.76, 17.98], [1.97, 5.72, 17.99], [7.58, 5.64, 19.67], [1.94, 3.74, 19.84], [0.01, 7.6, 6.66], [1.9, 9.5, 6.56], [0.0, 9.5, 8.43], [1.9, 7.6, 8.43], [0.0, 7.6, 10.43], [1.9, 9.5, 10.35], [0.0, 9.5, 12.26], [1.9, 7.6, 12.26], [0.0, 7.6, 14.16], [1.9, 9.5, 14.16], [0.0, 9.5, 16.07], [1.91, 7.6, 16.05], [0.09, 7.6, 17.96], [1.97, 9.47, 17.99], [7.58, 9.57, 19.67], [1.82, 7.6, 20.04], [3.81, 11.4, 6.66], [5.7, 1.9, 6.56], [3.8, 1.9, 8.43], [5.7, 11.4, 8.43], [3.8, 11.4, 10.43], [5.7, 1.9, 10.35], [3.8, 1.9, 12.26], [5.7, 0.0, 12.26], [3.8, 0.0, 14.16], [5.7, 1.9, 14.16], [3.8, 1.9, 16.05], [5.7, 0.01, 16.03], [3.81, 11.39, 17.98], [5.73, 1.9, 17.97], [3.76, 1.9, 19.68], [5.66, 11.38, 19.89], [3.81, 3.8, 6.66], [5.7, 5.7, 6.56], [3.8, 5.7, 8.43], [5.7, 3.8, 8.43], [3.8, 3.8, 10.43], [5.7, 5.7, 10.35], [3.8, 5.7, 12.26], [5.7, 3.8, 12.26], [3.8, 3.8, 14.16], [5.7, 5.7, 14.16], [3.8, 5.7, 16.02], [5.7, 3.79, 16.04], [3.81, 3.81, 17.98], [5.63, 5.64, 17.95], [3.83, 5.75, 19.94], [5.66, 3.82, 19.9], [3.81, 7.6, 6.66], [5.7, 9.5, 6.56], [3.8, 9.5, 8.43], [5.7, 7.6, 8.43], [3.8, 7.6, 10.43], [5.7, 9.5, 10.35], [3.8, 9.5, 12.26], [5.7, 7.6, 12.26], [3.8, 7.6, 14.16], [5.7, 9.5, 14.16], [3.8, 9.5, 16.02], [5.69, 7.6, 16.06], [3.78, 7.6, 17.99], [5.64, 9.56, 17.94], [3.83, 9.46, 19.92], [5.81, 7.6, 19.64], [0.97, 7.59, 33.76], [5.39, 4.74, 33.76], [3.18, 3.31, 33.29], [3.18, 6.16, 33.29], [0.29, 4.74, 32.89], [6.06, 7.59, 32.88], [1.18, 7.59, 31.06], [5.18, 4.73, 31.06], [4.01, 7.59, 31.06], [2.34, 4.74, 31.06], [6.05, 7.58, 29.38], [0.3, 4.74, 29.38], [3.17, 3.31, 28.78], [3.18, 6.16, 28.78], [5.48, 4.73, 28.35], [0.87, 7.59, 28.35], [4.67, 7.59, 26.89], [1.68, 4.74, 26.89], [7.0, 3.3, 26.43], [6.94, 6.15, 26.48], [4.1, 4.75, 25.83], [2.19, 7.58, 25.93], [4.91, 7.6, 24.24], [1.4, 4.79, 24.18], [0.05, 7.58, 24.25], [6.16, 4.67, 24.17], [2.21, 7.59, 22.86], [4.1, 4.39, 22.25], [7.4, 3.49, 21.89], [6.61, 6.19, 21.99], [1.71, 5.5, 21.37], [4.36, 7.62, 21.45], [0.97, 1.89, 33.76], [5.39, 10.44, 33.76], [3.18, 9.01, 33.29], [3.18, 0.46, 33.29], [0.29, 10.44, 32.89], [6.06, 1.89, 32.88], [1.18, 1.89, 31.06], [5.18, 10.43, 31.06], [4.01, 1.89, 31.06], [2.34, 10.44, 31.06], [6.05, 1.89, 29.38], [0.3, 10.44, 29.38], [3.17, 9.01, 28.78], [3.18, 0.46, 28.78], [5.48, 10.43, 28.35], [0.87, 1.89, 28.35], [4.67, 1.89, 26.89], [1.68, 10.44, 26.89], [6.95, 9.03, 26.48], [7.0, 0.48, 26.43], [4.1, 10.42, 25.84], [2.3, 1.89, 25.8], [5.07, 1.89, 24.17], [1.41, 10.38, 24.18], [0.29, 1.89, 24.11], [6.17, 10.51, 24.17], [2.34, 1.88, 22.06], [4.12, 10.76, 22.27], [6.65, 8.98, 22.0], [7.39, 0.29, 21.89], [1.72, 9.7, 21.37], [5.24, 1.89, 21.47]], "relaxed_positions_A": [[0.01, 11.4, 6.66], [1.9, 1.9, 6.56], [0.0, 1.9, 8.43], [1.9, 11.4, 8.43], [0.0, 11.4, 10.43], [1.9, 1.9, 10.35], [0.0, 1.9, 12.26], [1.9, 0.0, 12.26], [0.0, 0.0, 14.16], [1.9, 1.9, 14.16], [7.59, 1.9, 16.02], [1.9, 11.39, 16.04], [7.6, 0.02, 18.02], [1.86, 1.9, 17.92], [0.01, 1.9, 19.81], [1.91, 0.04, 19.83], [0.01, 3.8, 6.66], [1.9, 5.7, 6.56], [0.0, 5.7, 8.43], [1.9, 3.8, 8.43], [0.0, 3.8, 10.43], [1.9, 5.7, 10.35], [0.0, 5.7, 12.26], [1.9, 3.8, 12.26], [0.0, 3.8, 14.16], [1.9, 5.7, 14.16], [0.0, 5.69, 16.06], [1.9, 3.81, 16.04], [7.6, 3.77, 18.02], [1.97, 5.73, 17.99], [7.59, 5.65, 19.69], [1.91, 3.76, 19.83], [0.01, 7.6, 6.66], [1.9, 9.5, 6.56], [0.0, 9.5, 8.43], [1.9, 7.6, 8.43], [0.0, 7.6, 10.43], [1.9, 9.5, 10.35], [0.0, 9.5, 12.26], [1.9, 7.6, 12.26], [0.0, 7.6, 14.16], [1.9, 9.5, 14.16], [0.0, 9.51, 16.06], [1.9, 7.6, 16.03], [0.06, 7.6, 17.99], [1.97, 9.47, 17.99], [7.59, 9.55, 19.69], [1.87, 7.6, 20.07], [3.81, 11.4, 6.66], [5.7, 1.9, 6.56], [3.8, 1.9, 8.43], [5.7, 11.4, 8.43], [3.8, 11.4, 10.43], [5.7, 1.9, 10.35], [3.8, 1.9, 12.26], [5.7, 0.0, 12.26], [3.8, 0.0, 14.16], [5.7, 1.9, 14.16], [3.8, 1.9, 16.05], [5.69, 0.01, 16.02], [3.81, 11.4, 18.01], [5.72, 1.9, 17.97], [3.76, 1.9, 19.71], [5.68, 11.38, 19.88], [3.81, 3.8, 6.66], [5.7, 5.7, 6.56], [3.8, 5.7, 8.43], [5.7, 3.8, 8.43], [3.8, 3.8, 10.43], [5.7, 5.7, 10.35], [3.8, 5.7, 12.26], [5.7, 3.8, 12.26], [3.8, 3.8, 14.16], [5.7, 5.7, 14.16], [3.8, 5.71, 16.03], [5.69, 3.79, 16.02], [3.81, 3.8, 18.01], [5.66, 5.65, 17.94], [3.83, 5.72, 19.9], [5.68, 3.81, 19.88], [3.81, 7.6, 6.66], [5.7, 9.5, 6.56], [3.8, 9.5, 8.43], [5.7, 7.6, 8.43], [3.8, 7.6, 10.43], [5.7, 9.5, 10.35], [3.8, 9.5, 12.26], [5.7, 7.6, 12.26], [3.8, 7.6, 14.16], [5.7, 9.5, 14.16], [3.8, 9.49, 16.03], [5.7, 7.6, 16.04], [3.79, 7.6, 18.0], [5.66, 9.54, 17.94], [3.83, 9.48, 19.89], [5.78, 7.6, 19.68], [0.95, 7.59, 33.81], [5.37, 4.74, 33.8], [3.16, 3.31, 33.33], [3.16, 6.17, 33.33], [0.28, 4.74, 32.93], [6.05, 7.59, 32.92], [1.16, 7.59, 31.1], [5.16, 4.74, 31.1], [4.0, 7.59, 31.1], [2.32, 4.75, 31.1], [6.04, 7.59, 29.42], [0.29, 4.74, 29.42], [3.16, 3.32, 28.82], [3.16, 6.17, 28.82], [5.47, 4.74, 28.39], [0.85, 7.6, 28.39], [4.65, 7.6, 26.93], [1.67, 4.74, 26.93], [6.99, 3.31, 26.47], [6.93, 6.15, 26.53], [4.09, 4.75, 25.86], [2.17, 7.59, 26.0], [4.87, 7.59, 24.26], [1.38, 4.82, 24.22], [0.0, 7.58, 24.29], [6.16, 4.66, 24.19], [2.18, 7.59, 22.94], [4.11, 4.4, 22.24], [7.43, 3.5, 21.89], [6.6, 6.21, 22.02], [1.73, 5.52, 21.38], [4.25, 7.6, 21.42], [0.95, 1.89, 33.81], [5.37, 10.44, 33.8], [3.16, 9.01, 33.33], [3.16, 0.47, 33.33], [0.28, 10.44, 32.93], [6.05, 1.89, 32.92], [1.16, 1.89, 31.1], [5.16, 10.44, 31.1], [4.0, 1.89, 31.1], [2.32, 10.44, 31.1], [6.04, 1.89, 29.42], [0.29, 10.44, 29.42], [3.16, 9.02, 28.82], [3.16, 0.47, 28.82], [5.47, 10.44, 28.39], [0.85, 1.9, 28.39], [4.65, 1.9, 26.93], [1.67, 10.44, 26.93], [6.93, 9.03, 26.52], [6.99, 0.48, 26.48], [4.09, 10.43, 25.86], [2.28, 1.89, 25.83], [5.06, 1.89, 24.21], [1.39, 10.37, 24.22], [0.26, 1.89, 24.15], [6.17, 10.53, 24.19], [2.36, 1.89, 22.1], [4.12, 10.78, 22.25], [6.62, 8.98, 22.03], [7.42, 0.29, 21.89], [1.74, 9.68, 21.38], [5.3, 1.9, 21.44]], "largest_force_eV_per_A": 0.027}, "run_times": ["structure search with the learned potential PET-MAD and D3 (160 atoms): 389 s on 16 vCPUs (AMD EPYC).", "r²SCAN+rVV10 relaxation of a slab in our DFT code, 7 runs (64 to 160 atoms): 73 to 695 s each on 16 vCPUs (Intel Xeon).", "r²SCAN+rVV10 single point of a slab in our DFT code, 3 runs (160 atoms): 294 to 314 s each on 60 vCPUs (Intel Xeon).", "r²SCAN+rVV10 single point of a slab in our DFT code, 4 runs (64 to 96 atoms): 80 to 129 s each on 16 vCPUs (Intel Xeon)."]}